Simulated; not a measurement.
{"formula": "TlCoFe2Cl8", "space_group": "P-1", "property": "orbital make-up of the electronic states", "method": {"name": "r²SCAN+U+rVV10 (U = 2.3 eV on Co and 2.5 eV on Fe), with Löwdin's projections of the states", "program": "our DFT code", "known_error": "In our tests on eleven compounds of Cr to Ni, VASP's U, which acts on other orbitals than our DFT code's, gave the d states 1 to 9 points more of the valence edge, in one made the lowest empty state another band's, and moved the d states' centre up by up to 0.4 eV and the anion's p down by up to 0.6 in the five where those were compared, while another choice of orbitals often changes a share by 10 to 60% of itself."}, "notes": ["Our DFT code projects the states on free atoms' orbitals, made orthogonal by Löwdin's method, and our own script averages over energy, so counts and shares are approximate.", "A shell's centre is the mean energy of the middle 80% of its filled states, over all its element's atoms, and its marks are the means around their 10% and 90% points. Its count includes its share of the bonds, so a formally empty shell has one too.", "Energies are from the Fermi level, and states are counted down to −12 eV, or −17 for Tl 6s, Tl 6p and Cl 3p. A shell may have gaps between its marks, so its centre is a mean and needn't be a level. Weight in a distant band can pull a mark far out, and the centre too.", "The U lowers the filled states of the shell that it acts on and raises the empty ones, so these figures depend on its size.", "Densities of states are of both spins, and are converged to about 5%, except beside narrow peaks and in dips. Those at the Fermi level are averaged over about 0.1 eV, so beside a steep edge they take in its tail.", "The rest of the states lies in shells that aren't named, such as most elements' outer s, or in no orbital, as between the atoms. Most metals' empty p shells aren't projected on, so their neighbours' counts and shares take in part of that weight.", "These states are calculated without spin–orbit coupling, which would split Tl 6p.", "The remaining notes are on the crystal's structure and ground state.", "The crystal's structure is within 0.1 Å of space group C2/m.", "r²SCAN+U+rVV10 can choose the wrong magnetic order, or give one to a crystal that really has none.", "With a U, an order of the d orbitals can distort a crystal far more than it really does."], "caution": "The crystal's structure or ground state is in some doubt; see the notes after the results.", "values": {"filled_shells": {"Tl 6s": {"electrons_per_atom": 2.0, "centre_eV": -3.92, "lower_mark_eV": -5.5, "upper_mark_eV": -1.5}, "Tl 6p": {"electrons_per_atom": 0.7, "centre_eV": null, "lower_mark_eV": null, "upper_mark_eV": -2.2}, "Co 3d": {"electrons_per_atom": 7.2, "centre_eV": -4.27, "lower_mark_eV": -6.1, "upper_mark_eV": -1.9}, "Fe 3d": {"electrons_per_atom": 6.0, "centre_eV": -5.5, "lower_mark_eV": -6.7, "upper_mark_eV": -1.6}, "Cl 3p": {"electrons_per_atom": 5.6, "centre_eV": -3.13, "lower_mark_eV": -5.4, "upper_mark_eV": -1.8}}, "states_at_the_fermi_level_per_eV_per_atom": 0.64, "mean_states_per_eV_per_atom_in_ranges_from_the_fermi_level": {"−1.5 to 0 eV": 0.13, "−0.3 to 0 eV": 0.28, "0 to 0.3 eV": 0.27, "0 to 1.5 eV": 0.054}, "shares_at_the_fermi_level_percent": {"Fe 3d": 76, "Cl 3p": 21, "the rest": 1}, "states_at_the_fermi_level_per_eV_per_atom_of_its_element": {"Tl 6s": 0.018, "Tl 6p": 0.032, "Co 3d": 0.036, "Fe 3d": 2.92, "Cl 3p": 0.21}}, "structure": {"cell": {"a": 6.078, "b": 6.127, "c": 8.919, "alpha": 82.49, "beta": 82.26, "gamma": 69.6}, "sites": [["Tl", "1a", 0, 0, 0], ["Co", "1b", 0, 0, 0.5], ["Fe", "2i", 0.3906, 0.3914, 0.2852], ["Cl", "2i", 0.2112, 0.724, 0.702], ["Cl", "2i", 0.2387, 0.2389, 0.503], ["Cl", "2i", 0.2741, 0.7868, 0.2974], ["Cl", "2i", 0.3192, 0.3133, 0.0646]], "relaxed_in": "r²SCAN+U+rVV10 (U = 2.3 eV on Co and 2.5 eV on Fe)", "starting_structure": "a calculated one from the Alexandria database"}, "ground_state": {"method": "r²SCAN+U+rVV10", "program": "our DFT code", "energy_above_hull_meV_per_atom": 91, "magnetic_order": "ferrimagnetic", "kind_of_order_is_decided_in_this_method": false}, "notes_on_the_results": {"notes": ["Part of Tl 6p lies far down, among the s bands, which pull its lower mark down to −15.7 eV, and can pull its centre too, which comes out at −6.21 eV, so neither is given as a value.", "Within 1.5 eV of the Fermi level the density of states, per eV and atom and averaged over about 0.1 eV, is highest (0.64) at the Fermi level. It stays above half of that from −0.13 to +0.13 eV. Unaveraged, it is under 0.002, as in a gap or a very light band, from about +0.17 to +1.62 eV.", "The remaining notes are on the crystal's structure and ground state.", "The crystal's relaxation began in space group C2/m with 12 atoms in the primitive cell, and didn't keep that symmetry.", "The magnetic order is undecided, since the lowest states are too close to rank with confidence.", "The electrons with a U may settle in several states, and this is the lowest that a search found in this cell.", "The ground state's Fermi level lies about 0.2 eV above a gap of about 1.0 eV, with 1 electron between them for every 12 atoms, and about 0.2 eV below a gap of about 1.5 eV, with 1 hole between them for every 12 atoms.", "The crystal comes out as a metal with its U, which suits insulators: a U favours moments, and an order of charges or orbitals that would open a gap can be missed."]}, "run_times": {"this_property": ["Our DFT code, r²SCAN+U+rVV10 single point with density of states (12 atoms, 144 k-points, 1,152-point k-mesh for the density of states, spin-polarised): 6.7 min on 16 vCPUs (Intel Xeon)."]}}